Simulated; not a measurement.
{"formula": "ICl", "space_group": "P2_1/c", "property": "an error bar on a formation energy", "method": {"name": "BEEF-vdW's ensemble, starting from the crystal as relaxed in r²SCAN+rVV10", "program": "VASP 6.6.1", "settings": {"compare": "elements"}, "run_in": "BEEF-vdW", "as_run": ["Energies in BEEF-vdW, by VASP. Each spread is one standard deviation over its ensemble of functionals, with the structures and densities held.", "The crystal was relaxed again in BEEF-vdW, and its volume grew by 25.2%."], "by_quantity": ["formation energy: BEEF-vdW, with its ensemble's spread"], "in_general": "The crystal, its elements and competing phases are relaxed in BEEF-vdW, which has an ensemble of variants (Wellendorff et al., 2012). All variants are GGAs with the same dispersion, so their spread misses shared errors. Of our 124 nonmagnetic compounds, 65% had a measured enthalpy within one spread. BEEF-vdW's formation enthalpies averaged 0.18 eV per atom too shallow for insulators, 0.12 for carbides, nitrides and borides, and about right for intermetallics. VASP gives the energies, their parts, forces and stresses, and ASE makes the ensemble's members from the parts. Our own scripts step the structures to their minima, take differences between phases, and work out the members' spread and shares."}, "notes": ["Energies in BEEF-vdW, by VASP. Each spread is one standard deviation over its ensemble of functionals, with the structures and densities held.", "It wasn't set against any competing phase."], "values": {"formation_energy_in_BEEF-vdW_in_eV_per_atom": "-0.235 (relaxed again to a b axis 13% longer than its ground state's)", "spread_of_the_formation_energy_over_BEEF-vdW's_ensemble_in_eV_per_atom": "0.092 (relaxed again to a b axis 13% longer than its ground state's)"}, "structure": {"cell": {"a": 11.873, "b": 4.282, "c": 11.72, "beta": 116.43}, "sites": [["I", "4e", 0.1859, 0.1255, 0.1104], ["I", "4e", 0.2933, 0.6259, 0.8667], ["Cl", "4e", 0.091, 0.1452, 0.3835], ["Cl", "4e", 0.4679, 0.6461, 0.3455]], "relaxed_in": "r²SCAN+rVV10", "starting_structure": "a measured one from the Crystallography Open Database"}, "notes_on_the_results": {"notes": ["The crystal was relaxed again in BEEF-vdW, and its volume grew by 25.2%.", "Formation energy: −0.235 eV per atom, with a spread of 0.092, from solid I₂ (space group Cmce) and Cl₂ molecules.", "In BEEF-vdW the crystal relaxed again to a b axis 13% longer than its ground state's. So a difference from a value for the ground state's structure may be partly the structure's."], "on_the_method": {"uncertainty_of_the_calculation": {"formation energy": "0.09 eV per atom"}}}, "run_times": {"this_calculation": ["VASP, BEEF-vdW single point (16 atoms, 15 k-points, light settings): 41 s on 32 vCPUs (AMD EPYC).", "The learned potential PET-OMat, finite-difference Hessian to precondition DFT's relaxation, 3 runs (16 atoms): 8 to 11 s each on 4 vCPUs (AMD EPYC), summing to 30 s.", "VASP, BEEF-vdW relaxation, 3 runs (16 atoms): from 3.0 min (12 k-points, 3 steps) to 9.2 min (15 k-points, 9 steps) on 32 vCPUs (AMD EPYC), summing to 17 min.", "VASP, BEEF-vdW single point with its error ensemble (16 atoms, 36 k-points): 2.0 min on 32 vCPUs (AMD EPYC).", "VASP, BEEF-vdW single point with its error ensemble, 2 runs: 27 s (4 atoms, 108 k-points) and 2.6 min (2 atoms, 1 k-point) on 16 vCPUs.", "Together these used 12 vCPU-hours."]}}